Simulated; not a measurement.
{"formula": "Sc5TiCo6", "space_group": "Cmmm", "property": "Bader charges", "method": {"name": "r²SCAN, with Bader's analysis of the density", "program": "our DFT code", "known_error": "In our tests on over 100 crystals, our DFT code's and VASP's mean charges of an element differed by 0.01 e in the median, and by about 0.3 e at most, in perchlorates, where our DFT code's match a calculation with all the electrons."}, "notes": ["Sites are numbered by element in the order of the structure's list, and are given only where an element's atoms differ by 0.05 e or more.", "A Bader charge is not an oxidation state: in a salt it's usually smaller, and in an alloy it also counts how the atoms share the space.", "Our own script averages the atoms' charges, and gives any maximum of the density on a bond between two like atoms of a non-metal or metalloid to those atoms.", "Electrons between the atoms, as in an electride, count as an atom's unless the density has a maximum there.", "The remaining notes are on the crystal's structure and ground state.", "r²SCAN puts the magnetic metals Cr, Fe and Co too low in energy beside many of their compounds, so one that has been made can seem unstable, most of all where that element is among its competing phases.", "r²SCAN can give a metal moments that are too large, or that the real one lacks, and can choose the wrong order."], "values": {"mean_charges_e": {"Sc": 1.43, "Ti": 1.26, "Co": -1.4}, "charges_of_unlike_sites_e": {"Co1": -1.34, "Co2": -1.43}, "mean_basin_volumes_Å3": {"Sc": 10.6, "Ti": 10.8, "Co": 19.5}}, "structure": {"cell": {"a": 4.398, "b": 13.204, "c": 6.227}, "sites": [["Sc", "2a", 0, 0, 0], ["Sc", "4i", 0, 0.3329, 0], ["Sc", "4j", 0, 0.3335, 0.5], ["Ti", "2d", 0, 0, 0.5], ["Co", "4l", 0, 0.5, 0.2631], ["Co", "8n", 0, 0.1613, 0.2566]], "relaxed_in": "r²SCAN", "starting_structure": "a calculated one from the Alexandria database"}, "ground_state": {"method": "r²SCAN", "program": "our DFT code", "energy_above_hull_meV_per_atom": 7, "magnetic_order": "ferrimagnetic"}, "run_times": {"this_property": ["Our DFT code, r²SCAN single point with Bader charges (12 atoms, 480 k-points, spin-polarised): 44 s on 16 vCPUs (AMD EPYC)."]}}